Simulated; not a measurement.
{"formula": "CrPt2Au", "space_group": "P4/mmm", "property": "plasma frequency and Fermi velocity", "method": {"name": "r²SCAN", "program": "The DFT code and BoltzTraP2 26.3.1", "known_error": "In our tests on 28 metals, its plasma frequencies missed the measured ones by 13% in the median and were mostly too high, most of all in the magnets Fe and FeSn, at 1.7 and 2.6 times the measured."}, "notes": ["BoltzTraP2 interpolated the bands from 1872 irreducible k-points. The sums over the Fermi surface are at 300 K, without spin–orbit coupling. The plasma frequency is Drude's, unscreened. All electrons are taken to have one mean free path λ, which isn't calculated. Correlations that make electrons heavier are left out.", "These are the figures of the magnetic order that is given, and can change much with that order.", "The remaining notes are on the crystal's structure and ground state.", "r²SCAN puts the magnetic metals Cr, Fe and Co too low in energy beside many of their compounds, so one that has been made can seem unstable, most of all where that element is among its competing phases.", "r²SCAN can give a metal moments that are too large, or that the real one lacks, and can choose the wrong order."], "values": {"plasma_frequency_eV": 5.09, "rms_fermi_velocity_1e5_m_per_s": 5.35, "resistivity_times_mean_free_path_1e-16_ohm_m2": 11.3, "lowest_plasma_frequency_eV": 4.83, "highest_plasma_frequency_eV": 5.21, "resistivity_times_mean_free_path_along_best_axis_1e-16_ohm_m2": 10.9, "resistivity_times_mean_free_path_along_worst_axis_1e-16_ohm_m2": 12.0, "spin_polarisation_of_current_percent": 41}, "structure": {"cell": {"a": 3.97, "c": 3.92}, "sites": [["Cr", "1a", 0, 0, 0], ["Pt", "2e", 0, 0.5, 0.5], ["Au", "1c", 0.5, 0.5, 0]], "relaxed_in": "r²SCAN", "starting_structure": "a calculated one from the Alexandria database"}, "ground_state": {"method": "r²SCAN", "program": "dft", "energy_above_hull_meV_per_atom": 87, "magnetic_order": "ferromagnetic"}, "notes_on_the_results": {"notes": ["The plasma frequency is 5.21 eV in the ab plane and 4.83 along c, with a root mean square of 5.09.", "The resistivity times λ is 10.9 × 10⁻¹⁶ Ω m² in the ab plane and 12.0 along c, with a harmonic mean of 11.3.", "The mean plasma frequency is 4.27 eV for the majority spin and 2.77 eV for the minority spin, which add in squares. In these sums the two spins have 0.44 and 0.10 states per eV and atom, with root-mean-square velocities of 4.96 and 6.84 × 10⁵ m/s. With one relaxation time, the current's spin polarisation is 41%, in favour of the majority spin."]}, "run_times": {"this_property": ["r²SCAN single point with band energies, 9 runs (4 atoms, 3,456 k-points, spin-polarised): from 9 s (bands at 120 k-points) to 28 s (bands at 320 k-points) on 16 vCPUs, summing to 2.6 min.", "BoltzTraP2, band interpolation and Boltzmann transport, 4 runs (4 atoms, 19 bands): from 23 s (120 irreducible k-points) to 45 s (1,872 irreducible k-points) on 4 vCPUs (AMD EPYC), summing to 2.1 min.", "Together these used 50 vCPU-minutes."]}}